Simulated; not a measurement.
{"formula": "Sr5Se4S", "space_group": "I4/mmm", "property": "lattice thermal conductivity", "of": {"temperature_K": 300}, "method": {"name": "the phonons' Boltzmann equation with three-phonon, four-phonon and isotope scattering, and wave-like tunnelling between branches, on forces from r²SCAN+rVV10", "program": "The DFT code, phono3py 4.13 and FourPhonon 1.3, with our own scripts for the force constants", "known_error": "In our test of r²SCAN near 300 K on 44 crystals that are bonded in three dimensions, it lay typically 13% above single crystals' measured values and 50% above polycrystals', and one in ten was off by a factor of 2."}, "notes": ["Se and S are ordered here on sites with like surroundings, over which a real sample may mix them at random. The conductivity is the ordered model's. Scattering by disorder is left out, so the disordered alloy's may be several times lower, above all where it mixes unlike masses.", "The conductivity is a mean over directions, for the perfect lattice as it is at 0 K, whether or not that survives to this temperature.", "The force constants were fitted to the forces in 82 randomly displaced supercells, with Born charges found by perturbation theory with r²SCAN.", "The strongest bonds set the cubic forces' share, which says little of a loosely held atom.", "The carriers' medians are weighted by the heat that each mode carries, and that of the free path needn't be the product of the other two. These medians follow whichever modes still carry the heat, so more scattering can raise them.", "Branches are counted from the lowest at each wavevector.", "The phonons' mesh has 1,014 wavevectors, and a listed mode's share of the heat is that of all its equivalent wavevectors together. The modes nearest Γ also stand for the longer waves that the mesh misses, so their shares, and those of the lowest frequencies, depend on the mesh.", "Tunnelling between branches is in the conductivity, and is left out of the shares of the heat and of the medians.", "An element's sites are numbered in the order in which the structure lists them.", "Wavevectors q are in the reciprocal axes of the conventional cell.", "The remaining notes are on the crystal's structure and ground state.", "The gap in r²SCAN+rVV10 is typically 20 to 30% too narrow, by our tests."], "structure": {"cell": {"a": 4.384, "c": 30.978}, "sites": [["Sr", "2a", 0, 0, 0], ["Sr", "4e", 0, 0, 0.1998], ["Sr", "4e", 0, 0, 0.4022], ["Se", "4e", 0, 0, 0.0992], ["Se", "4e", 0, 0, 0.3008], ["S", "2b", 0, 0, 0.5]], "relaxed_in": "r²SCAN+rVV10", "starting_structure": "a calculated one from the Alexandria database"}, "values": {"conductivity_W_per_m_K": 10, "conductivity_by_axis_W_per_m_K": {"a": 12, "b": 12, "c": 7.6}, "isotopically_pure_conductivity_W_per_m_K": 11, "conductivity_in_100_nm_grains_W_per_m_K": 6.4, "conductivity_by_axis_within_one_100_nm_grain_W_per_m_K": {"a": 7.4, "b": 7.4, "c": 4.4}, "frequency_below_which_heat_is_carried_in_100_nm_grains_cm-1": {"50%": 82, "90%": 131}, "percent_of_heat_by_the_lowest_three_branches_in_100_nm_grains": 34, "lattice_thermal_diffusivity_mm2_per_s": 7.6, "isochoric_heat_capacity_MJ_per_m3_K": 1.34, "heat_carriers": {"median_free_path_nm": 37, "median_speed_km_per_s": 2.2, "median_lifetime_ps": 16, "percent_of_heat_capacity_that_carries_half_the_heat": 4.8}, "frequency_below_which_heat_is_carried_cm-1": {"50%": 68, "90%": 123}, "percent_of_heat_by_frequency_cm-1": {"0 to 20": 11, "20 to 40": 17, "40 to 60": 15, "60 to 80": 18, "80 to 100": 17, "100 to 120": 10, "120 to 140": 7, "over 140": 4}, "percent_of_heat_by_branch": {"1": 25, "2": 13, "3": 12, "4": 5, "5": 6, "6": 5, "7 to 30": 35}, "modes_that_carry_the_most_heat": [{"branch": 3, "at": "q = (1/13, 0, 1/3)", "equivalent_wavevectors": 8, "frequency_cm-1": 29, "speed_km_per_s": 4.2, "lifetime_ps": 90, "percent_of_heat": 3.1}, {"branch": 1, "at": "q = (1/13, 0, 0)", "equivalent_wavevectors": 4, "frequency_cm-1": 14, "speed_km_per_s": 2.3, "lifetime_ps": 480, "percent_of_heat": 3.0}, {"branch": 1, "at": "q = (1/13, 1/13, 1/3)", "equivalent_wavevectors": 8, "frequency_cm-1": 20, "speed_km_per_s": 2.2, "lifetime_ps": 300, "percent_of_heat": 2.4}, {"branch": 2, "at": "q = (0, 0, 1/3)", "equivalent_wavevectors": 2, "frequency_cm-1": 8, "speed_km_per_s": 2.3, "lifetime_ps": 1000, "percent_of_heat": 1.7}, {"branch": 1, "at": "q = (0, 0, 1/3)", "equivalent_wavevectors": 2, "frequency_cm-1": 8, "speed_km_per_s": 2.3, "lifetime_ps": 1000, "percent_of_heat": 1.7}, {"branch": 1, "at": "q = (1/13, 1/13, 0)", "equivalent_wavevectors": 4, "frequency_cm-1": 18, "speed_km_per_s": 2.2, "lifetime_ps": 350, "percent_of_heat": 1.5}, {"branch": 1, "at": "q = (1/13, 1/13, 2/3)", "equivalent_wavevectors": 8, "frequency_cm-1": 25, "speed_km_per_s": 2.2, "lifetime_ps": 210, "percent_of_heat": 1.4}, {"branch": 2, "at": "q = (1/13, 1/13, 0)", "equivalent_wavevectors": 4, "frequency_cm-1": 19, "speed_km_per_s": 2.2, "lifetime_ps": 270, "percent_of_heat": 1.2}], "heat_capacity_weighted_anharmonic_linewidth_percent_of_frequency": 0.91, "cubic_forces_at_classical_thermal_displacements_percent_of_harmonic": 17, "four_phonon_percent_of_heat_carrying_phonons_scattering": 13, "tunnelling_percent_of_conductivity": 3}, "ground_state": {"method": "r²SCAN+rVV10", "program": "dft", "energy_above_hull_meV_per_atom": 7, "magnetic_order": "none"}, "notes_on_the_results": {"notes": ["The conductivity would be 20% higher without four-phonon scattering, and 4% lower in the relaxation-time approximation.", "Our own correction for the longest sound waves, which phono3py's mesh samples poorly, gives 6% of the conductivity.", "The grains' walls are taken to scatter every phonon. The conductivity in grains includes 0.34 W/(m K) of tunnelling, which was calculated again with the walls' scattering added to the modes' widths. The values by axis within one grain include tunnelling.", "Tunnelling isn't calculated again for the mean values without four-phonon scattering and with one isotope of each element, but is held at 0.34 W/(m K).", "By the fitted force constants, the lowest optical mode at Γ is 44 cm⁻¹, moving the atoms mostly perpendicular to c, with 52% of its kinetic energy on Sr (37% on Sr3 and 16% on Sr2) and 48% on Se (34% on Se1 and 14% on Se2); and the lowest mode of the waves that double the cell, at the zone-boundary point q = (0, 0, 1), is 24 cm⁻¹, moving the atoms mostly perpendicular to c, with 53% of its kinetic energy on Sr (40% on Sr2 and 13% on Sr3) and 47% on Se (35% on Se2 and 12% on Se1). Under 40 cm⁻¹ the fit can be off by tens of cm⁻¹, and can hide a weak instability. A mode can be low because its atoms are heavy, so these shares needn't show which atom is held most loosely.", "A separate calculation of its harmonic spectrum, by frozen waves, found no imaginary mode at its own wavevectors."]}, "run_times": {"this_property": ["Drawing of randomly displaced supercells: 1 s on 4 vCPUs (AMD EPYC).", "r²SCAN+rVV10 single point, 76 runs: from 5 s (40 atoms, 4 k-points) to 39 s (50 atoms, 18 k-points) on 16 vCPUs, summing to 14 min.", "r²SCAN+rVV10 single point, 10 runs (30 atoms, 6 k-points): 16 to 26 s each on 4 vCPUs (AMD EPYC), summing to 3.5 min.", "r²SCAN DFPT permittivity and Born charges with their ground state (10 atoms, 49 k-points, further k-points of its own for the field's response): 18 s on 16 vCPUs (AMD EPYC).", "phono3py and FourPhonon, phonon Boltzmann transport with three-phonon scattering and randomly sampled four-phonon processes, after a fit of force constants to given forces (10 atoms, 1,014 three-phonon q-points): 5.7 min on 16 vCPUs (AMD EPYC).", "Together these used 5.7 vCPU-hours."]}}